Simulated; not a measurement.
{"formula": "La2CoF8", "space_group": "C2/m", "property": "magnetic ground state among collinear orders", "method": {"name": "r²SCAN+U (U = 2.3 eV on Co)", "program": "dft", "known_error": "On oxides and halides with a U in our tests, it told rightly whether a magnet has a net moment or is an antiferromagnet in 158 of 184, missed measured ordered moments by 0.3 μB on average, and gave an order to 10 of 11 that really have none. Its competing phases and elements may have used one too. Put on one zero, their energies agreed within 0.13 meV per atom in nine of ten, but about one magnetic run in fifty ended in another state."}, "notes": ["The moments are spins alone, and a site's is that within a sphere whose radius is about 0.4 of its atom's shortest bond.", "A label such as F1 counts that element's sites, in the structure's order.", "In our tests on five chlorides and bromides, the gap in r²SCAN with a U was up to 1.5 eV too narrow. We have tested no fluoride, whose gap may be several eV too narrow."], "caution": "Some of these results are doubtful; see the notes after them.", "structure": {"cell": {"a": 10.017, "b": 7.49, "c": 4.744, "beta": 109.25}, "sites": [["La", "4i", 0.3225, 0, 0.6277], ["Co", "2a", 0, 0, 0], ["F", "4i", 0.1275, 0, 0.767], ["F", "4i", 0.4173, 0, 0.1959], ["F", "8j", 0.1416, 0.187, 0.267]], "relaxed_in": "r²SCAN+U (U = 2.3 eV on Co)", "starting_structure": "a calculated one from the Alexandria database"}, "values": {"magnetic_order": "ferromagnetic", "kind_of_order_is_decided_in_this_method": false, "net_moment_μB_per_formula_unit": 3.0, "magnetisation_T": 0.21, "site_moments_μB": {"Co": 2.6, "F1": 0.03}, "list_of_orders": [{"order": "spins opposed in all of the Co–Co pairs at 4.74 Å and half at 6.25 Å", "energy_meV_per_magnetic_atom": -0.2}, {"order": "spins opposed in none of the Co–Co pairs at 4.74 Å and half at 6.25 Å", "energy_meV_per_magnetic_atom": -0.2}, {"order": "spins opposed in none of the Co–Co pairs at 4.74 Å and all at 6.25 Å", "energy_meV_per_magnetic_atom": -0.1}, {"order": "spins opposed in all of the Co–Co pairs at 4.74 Å and none at 6.25 Å", "energy_meV_per_magnetic_atom": -0.1}, {"order": "parallel spins", "energy_meV_per_magnetic_atom": 0}]}, "ground_state": {"method": "r²SCAN+U", "program": "dft", "energy_above_hull_meV_per_atom": 78}, "notes_on_the_results": {"notes": ["By their coarse meshes of k-points, the list's energies can be several meV off.", "The lowest orders that were compared lie within 1 meV per magnetic atom of each other, so in this method the crystal would order only below about 10 K, if at all, unless other pairs of spins couple more strongly.", "The magnetic order is undecided, since the lowest states are too close to rank with confidence. One of them has opposed spins and no net moment, and the values are for another.", "No state is clearly lower than this one, of those found from seven collinear starts. The list's distances and energies, per Co, are from rougher runs with fewer k-points, on the structure relaxed from parallel spins. With the full k-points, and relaxed only where that promised a gain, the best other state lies 0.2 meV per Co lower. That is so slight that parallel spins are shown by convention. The gap depends on the order: in r²SCAN+U and on the same k-points, another state, with opposed spins and no net moment, has a gap that is 0.05 eV wider. The list leaves out further states, from −0.1 up.", "The electrons with a U may settle in several states, and this is the lowest that a search found in this cell."]}}